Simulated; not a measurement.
{"material": "amorphous Si₀.₇Mg₀.₃O₁.₀₃N₀.₄₄ on monolayer MoS₂", "family": "amorphous insulators on monolayer channels", "design": {"channel": "MoS2", "host": "Si", "guest": "Mg", "share": 0.3, "nitrogen": 0.3}, "what": "one periodic stack of amorphous Si₀.₇Mg₀.₃O₁.₀₃N₀.₄₄ and monolayer MoS₂, with two interfaces", "formula": "Mg17Mo12H8N26O60S24Si39", "method": "A stack is periodic, with one perfect trigonal prismatic sheet of 12 formula units between the two faces of a film of the insulator. The film was melted and quenched alone by the learned potential PET-MAD, with every mass set to 25 u, and four hydrogens on each face, which extra anions balance (two H₂O in an oxide). Restraints kept it within 21 Å, the anions apart, and each hydrogen on an anion near its face. That potential, with D3's dispersion, laid the sheet on the film and set the stack's height. Then r²SCAN+rVV10 relaxed its atoms for up to about eight steps at Γ, and r²SCAN at one other k-point lined up the sheet and the film's middle by the potentials at their atoms. The insulator's edges are medians over 6 cells of the glass alone, which PET-MAD quenched and r²SCAN relaxed. They are from PBE0 with 1/ε∞ of exact exchange, in one snapshot of PET-MAD's zero-point and 300 K vibrations. The sheet is cut from the 2H crystal, as r²SCAN+rVV10 relaxes that. Its edges are the free sheet's in HSE06, each moved as spin–orbit coupling moves r²SCAN's. The code is our DFT code, but for the crystal, the spin–orbit shifts and the glass's ε∞, which are VASP's.", "check_against_measurements": {"summary": "This method failed its check, against 20 barriers for holes by photoemission on MoS₂ and WS₂ of one or more layers. A change of insulator was 1.31 eV off (root mean square), where 0.5 was allowed and predicting no change gives 1.28. The values were 1.0 eV off, and the worst, one each of TiO₂ and ZnO, 2.5 eV. Three changes of channel on silica were 0.95 eV off, against 0.57. Six conduction edges by internal photoemission were from 0.4 eV too low to 1.4 eV too high. These figures are from before hydrogen was tethered to the anions in the melt. The channel's gap, which the barrier for electrons subtracts, is unchecked, as are the density, the permittivity and the bonds.", "properties": {}}, "caveats": ["The barriers rest on the dipoles of the film's faces, which the potential and the assumed amount of hydrogen set, and the standard errors leave that out. The potential feels no long-range field, and nothing keeps a film unpolarised. So a stack's barriers are for the film's middle, between faces whose own can differ by 2 eV. An insulator that is grown on a sheet may meet it quite differently, and its screening of the sheet's gap isn't included.", "A stack has a gap if r²SCAN gives it over 0.3 eV at its one k-point. The others are averaged in, and the mean is unsound if they are the majority.", "By our own rule, a cell is partly crystallised if its cations' strongest Bragg peak is over half a perfect crystal's. Glassy ones have 0.15 to 0.4 of it, and some lie between.", "The hybrid's gaps of these glasses can miss those of real films by about 2 eV either way. Silica's is 9.9 eV against a measured 8.9 (Afanas'ev and Stesmans, 2000).", "The quick quench leaves defects in some films, such as molecules of water, or silicon with under four anions."], "against_photoemission": "This very pair wasn't compared. In the check's SiO₂ on monolayer MoS₂, the insulator's conduction edge over the channel's valence edge is 1.41 eV above one group's measured value. In the check's SiO₂ on multilayer MoS₂, the insulator's conduction edge over the channel's valence edge is 0.97 eV above one group's measured value. Nitrogen moves the valence edge, and this design may miss by another amount.", "this_stack": {"electron_barrier_ev": 1.984, "hole_barrier_ev": 2.171, "r2scan_gap_at_one_k_point_ev": 1.666}, "mean_of_all_stacks": {"electron_barrier_ev": 2.548, "hole_barrier_ev": 1.61, "percent_with_a_gap": 68.75}, "partly_crystallised": false, "strongest_bragg_peak_of_the_cations": 0.213, "closest_pair_across_without_hydrogen": {"atoms": "S–O", "angstrom": 2.96}, "hydrogens_on_no_anion": 0, "quench_ps": 14.7, "structure_from_learned_potential": {"lattice_angstrom": [[11.0, 0.0, 0.0], [-5.5, 9.526, 0.0], [0.0, 0.0, 26.43]], "sites_fractional": [["Mo", 0.1756, 0.6609, 0.0553], ["S", 0.8416, 0.3262, 0.9968], ["S", 0.8436, 0.3281, 0.1144], ["Mo", 0.3434, 0.9932, 0.0568], ["S", 0.0086, 0.6604, 0.9963], ["S", 0.0075, 0.661, 0.1136], ["Mo", 0.1763, 0.1597, 0.0558], ["S", 0.842, 0.8268, 0.997], ["S", 0.843, 0.8272, 0.1143], ["Mo", 0.344, 0.4938, 0.0553], ["S", 0.0093, 0.1593, 0.9971], ["S", 0.0091, 0.1605, 0.1144], ["Mo", 0.5096, 0.8274, 0.0558], ["S", 0.1762, 0.4936, 0.9965], ["S", 0.1765, 0.4926, 0.1135], ["Mo", 0.5104, 0.327, 0.0563], ["S", 0.1792, 0.9939, 0.9979], ["S", 0.1752, 0.9932, 0.1148], ["Mo", 0.6765, 0.6606, 0.0559], ["S", 0.344, 0.3263, 0.997], ["S", 0.3428, 0.3274, 0.1146], ["Mo", 0.842, 0.9931, 0.0558], ["S", 0.5105, 0.6612, 0.9969], ["S", 0.5095, 0.6606, 0.1144], ["Mo", 0.6761, 0.1601, 0.0562], ["S", 0.3434, 0.8284, 0.997], ["S", 0.3431, 0.8267, 0.1148], ["Mo", 0.8423, 0.4936, 0.0554], ["S", 0.5089, 0.1591, 0.9979], ["S", 0.5102, 0.1609, 0.1154], ["Mo", 0.0091, 0.8271, 0.0553], ["S", 0.6758, 0.4938, 0.9971], ["S", 0.6775, 0.4948, 0.1149], ["Mo", 0.0084, 0.3261, 0.0553], ["S", 0.6758, 0.9939, 0.9972], ["S", 0.6759, 0.9936, 0.1147], ["Si", 0.7467, 0.5259, 0.6664], ["N", 0.6155, 0.8256, 0.4238], ["O", 0.4086, 0.594, 0.372], ["Si", 0.0757, 0.0504, 0.3675], ["O", 0.8089, 0.0995, 0.403], ["O", 0.9567, 0.1125, 0.5994], ["N", 0.1565, 0.1792, 0.5251], ["O", 0.0336, 0.0612, 0.723], ["O", 0.4376, 0.9224, 0.4547], ["Mg", 0.7726, 0.0304, 0.5758], ["Mg", 0.8186, 0.5361, 0.2801], ["Si", 0.8707, 0.305, 0.2793], ["O", 0.7916, 0.1344, 0.2834], ["Si", 0.7706, 0.0589, 0.8295], ["Si", 0.5487, 0.1122, 0.7891], ["Si", 0.0102, 0.0569, 0.4893], ["Si", 0.5075, 0.6591, 0.4212], ["Si", 0.3796, 0.1831, 0.4005], ["Mg", 0.6049, 0.4095, 0.5784], ["O", 0.1729, 0.3059, 0.8934], ["Si", 0.5383, 0.0147, 0.4995], ["N", 0.6601, 0.3525, 0.65], ["O", 0.6493, 0.5816, 0.6334], ["O", 0.6452, 0.8946, 0.8266], ["O", 0.0177, 0.8772, 0.3594], ["Si", 0.423, 0.5641, 0.764], ["O", 0.3276, 0.1523, 0.709], ["Mg", 0.1407, 0.5164, 0.7484], ["O", 0.3968, 0.441, 0.7232], ["O", 0.3112, 0.7125, 0.5267], ["O", 0.7249, 0.4667, 0.4431], ["O", 0.0285, 0.6025, 0.2966], ["O", 0.9316, 0.341, 0.458], ["Si", 0.7597, 0.302, 0.614], ["Si", 0.9174, 0.7188, 0.3796], ["N", 0.774, 0.593, 0.3456], ["Mg", 0.1172, 0.5036, 0.448], ["Si", 0.1116, 0.2151, 0.5848], ["O", 0.2166, 0.2132, 0.6315], ["O", 0.3373, 0.3589, 0.2855], ["O", 0.1463, 0.3798, 0.5874], ["O", 0.4201, 0.5839, 0.475], ["N", 0.1157, 0.1928, 0.8131], ["O", 0.0441, 0.0571, 0.4301], ["O", 0.1013, 0.6019, 0.5913], ["Mg", 0.5854, 0.1802, 0.308], ["Mg", 0.0321, 0.7515, 0.6189], ["Si", 0.0194, 0.1672, 0.7608], ["N", 0.1023, 0.9219, 0.6641], ["O", 0.7584, 0.8317, 0.5929], ["O", 0.8882, 0.1028, 0.4975], ["O", 0.28, 0.624, 0.2884], ["N", 0.7446, 0.339, 0.2557], ["Si", 0.0484, 0.1408, 0.8744], ["N", 0.4337, 0.3976, 0.5442], ["Mg", 0.2248, 0.3522, 0.6838], ["Si", 0.3695, 0.2478, 0.31], ["O", 0.19, 0.521, 0.6683], ["N", 0.5928, 0.2895, 0.7834], ["N", 0.102, 0.7398, 0.8542], ["N", 0.072, 0.0112, 0.8927], ["Si", 0.4208, 0.9279, 0.3943], ["Si", 0.328, 0.2642, 0.507], ["Si", 0.157, 0.6993, 0.5387], ["N", 0.0395, 0.3816, 0.2606], ["O", 0.2971, 0.4878, 0.8087], ["Mg", 0.3683, 0.704, 0.6674], ["Si", 0.8565, 0.0258, 0.2935], ["N", 0.1776, 0.8528, 0.5576], ["Si", 0.2532, 0.3404, 0.8381], ["O", 0.9333, 0.906, 0.5168], ["Si", 0.4449, 0.7863, 0.5651], ["Mg", 0.8553, 0.4434, 0.4957], ["N", 0.5221, 0.3084, 0.3618], ["O", 0.8634, 0.7388, 0.4358], ["O", 0.3989, 0.3379, 0.8378], ["Mg", 0.3, 0.9886, 0.7529], ["O", 0.3608, 0.0776, 0.6221], ["O", 0.3632, 0.6664, 0.7416], ["Si", 0.4839, 0.2532, 0.8365], ["O", 0.3177, 0.7738, 0.3727], ["N", 0.389, 0.2209, 0.4601], ["Mg", 0.5013, 0.3314, 0.7221], ["O", 0.8411, 0.8023, 0.724], ["Mg", 0.7896, 0.4481, 0.7775], ["Si", 0.7227, 0.6121, 0.4586], ["O", 0.734, 0.9069, 0.3298], ["Si", 0.6205, 0.7134, 0.6255], ["O", 0.0562, 0.5993, 0.4945], ["Si", 0.2382, 0.0832, 0.6575], ["N", 0.8614, 0.9457, 0.2389], ["Si", 0.0156, 0.9028, 0.7197], ["O", 0.9218, 0.3653, 0.6332], ["Si", 0.6833, 0.9491, 0.3807], ["N", 0.2511, 0.1711, 0.3615], ["O", 0.5898, 0.562, 0.4173], ["O", 0.0762, 0.3155, 0.7324], ["O", 0.3613, 0.0305, 0.3867], ["O", 0.8836, 0.6764, 0.5682], ["O", 0.8523, 0.0919, 0.7754], ["N", 0.0923, 0.8593, 0.7673], ["O", 0.6776, 0.1344, 0.8286], ["Mg", 0.5664, 0.8483, 0.7487], ["O", 0.6912, 0.1324, 0.6149], ["O", 0.8635, 0.3667, 0.3393], ["O", 0.9098, 0.6149, 0.6678], ["O", 0.883, 0.1084, 0.8752], ["O", 0.8359, 0.6454, 0.8014], ["O", 0.6894, 0.5247, 0.7251], ["O", 0.9987, 0.6291, 0.3918], ["O", 0.1425, 0.6477, 0.2093], ["N", 0.1363, 0.4927, 0.3722], ["O", 0.5732, 0.303, 0.8895], ["Mg", 0.5295, 0.0476, 0.6616], ["N", 0.0086, 0.1109, 0.3241], ["Si", 0.1268, 0.5578, 0.2594], ["O", 0.577, 0.775, 0.6722], ["O", 0.5684, 0.0018, 0.362], ["Mg", 0.1505, 0.3148, 0.306], ["Si", 0.8313, 0.1749, 0.4565], ["Si", 0.0179, 0.7043, 0.7996], ["Si", 0.2897, 0.6246, 0.3499], ["Si", 0.7372, 0.6711, 0.7601], ["Si", 0.4923, 0.5655, 0.5279], ["O", 0.4538, 0.0564, 0.5388], ["N", 0.4058, 0.8617, 0.6141], ["Mg", 0.1927, 0.948, 0.8566], ["Si", 0.336, 0.954, 0.5812], ["Si", 0.8241, 0.7704, 0.5484], ["N", 0.4853, 0.6596, 0.5805], ["O", 0.6817, 0.1476, 0.4802], ["Si", 0.0841, 0.4644, 0.6197], ["O", 0.9964, 0.5551, 0.7732], ["N", 0.6742, 0.6461, 0.5142], ["N", 0.3935, 0.0745, 0.8243], ["O", 0.5824, 0.9145, 0.5338], ["Si", 0.6488, 0.4654, 0.3816], ["N", 0.5929, 0.6701, 0.7787], ["O", 0.4141, 0.1526, 0.2793], ["O", 0.7525, 0.3633, 0.5578], ["Si", 0.0035, 0.5169, 0.3528], ["N", 0.5074, 0.0042, 0.738], ["H", 0.9549, 0.9881, 0.221], ["H", 0.7842, 0.9163, 0.213], ["H", 0.1777, 0.6278, 0.1789], ["H", 0.7108, 0.3076, 0.2197], ["H", 0.6219, 0.2534, 0.8977], ["H", 0.6502, 0.8072, 0.8236], ["H", 0.0934, 0.6659, 0.8787], ["H", 0.0026, 0.9371, 0.9164]]}, "structure_after_r2scan": {"lattice_angstrom": [[11.0, 0.0, 0.0], [-5.5, 9.526, 0.0], [0.0, 0.0, 26.43]], "sites_fractional": [["Mo", 0.1845, 0.6481, 0.0519], ["S", 0.8507, 0.3136, 0.9927], ["S", 0.8517, 0.3154, 0.1112], ["Mo", 0.3517, 0.9806, 0.0529], ["S", 0.018, 0.6476, 0.9924], ["S", 0.0157, 0.6484, 0.1099], ["Mo", 0.1854, 0.1478, 0.0518], ["S", 0.8507, 0.8144, 0.9926], ["S", 0.8518, 0.8144, 0.1107], ["Mo", 0.3517, 0.4806, 0.0516], ["S", 0.018, 0.1481, 0.9934], ["S", 0.0183, 0.1477, 0.1111], ["Mo", 0.518, 0.814, 0.052], ["S", 0.1845, 0.4816, 0.9929], ["S", 0.1852, 0.4804, 0.1106], ["Mo", 0.518, 0.3142, 0.0522], ["S", 0.1878, 0.9817, 0.9932], ["S", 0.184, 0.9808, 0.1113], ["Mo", 0.6845, 0.6475, 0.0518], ["S", 0.3525, 0.3139, 0.9926], ["S", 0.3513, 0.3143, 0.1111], ["Mo", 0.8513, 0.9812, 0.052], ["S", 0.5179, 0.6475, 0.9926], ["S", 0.518, 0.6471, 0.1109], ["Mo", 0.6851, 0.1475, 0.0525], ["S", 0.3514, 0.8147, 0.993], ["S", 0.3519, 0.8138, 0.1113], ["Mo", 0.8506, 0.4809, 0.0515], ["S", 0.518, 0.1465, 0.9938], ["S", 0.5188, 0.1482, 0.1117], ["Mo", 0.0184, 0.8152, 0.0513], ["S", 0.6839, 0.4808, 0.9928], ["S", 0.685, 0.4814, 0.1112], ["Mo", 0.0176, 0.3144, 0.0521], ["S", 0.6844, 0.9811, 0.9929], ["S", 0.6847, 0.9804, 0.1113], ["Si", 0.7429, 0.5286, 0.6677], ["N", 0.6143, 0.8314, 0.4251], ["O", 0.4084, 0.5996, 0.3728], ["Si", 0.0741, 0.0531, 0.3688], ["O", 0.8071, 0.1053, 0.4033], ["O", 0.9532, 0.1145, 0.6003], ["N", 0.1536, 0.1862, 0.5264], ["O", 0.0302, 0.0613, 0.7243], ["O", 0.4326, 0.9249, 0.4555], ["Mg", 0.7683, 0.0325, 0.5774], ["Mg", 0.8165, 0.5404, 0.2795], ["Si", 0.8672, 0.3056, 0.2789], ["O", 0.7909, 0.1356, 0.2829], ["Si", 0.7722, 0.0647, 0.8299], ["Si", 0.5459, 0.1117, 0.7902], ["Si", 0.0078, 0.0621, 0.4904], ["Si", 0.5064, 0.6645, 0.4222], ["Si", 0.3783, 0.187, 0.4013], ["Mg", 0.5954, 0.4014, 0.5811], ["O", 0.1757, 0.3063, 0.8942], ["Si", 0.5348, 0.0163, 0.5002], ["N", 0.658, 0.3547, 0.6519], ["O", 0.6444, 0.583, 0.6349], ["O", 0.6512, 0.8991, 0.8269], ["O", 0.0196, 0.8804, 0.3606], ["Si", 0.422, 0.5675, 0.7651], ["O", 0.3275, 0.1536, 0.7107], ["Mg", 0.1408, 0.52, 0.7503], ["O", 0.3951, 0.4466, 0.723], ["O", 0.3073, 0.7151, 0.5281], ["O", 0.7233, 0.4718, 0.4443], ["O", 0.0282, 0.606, 0.2948], ["O", 0.9266, 0.3473, 0.4585], ["Si", 0.7581, 0.3049, 0.616], ["Si", 0.919, 0.7218, 0.3804], ["N", 0.7755, 0.5957, 0.3467], ["Mg", 0.1044, 0.5172, 0.4447], ["Si", 0.1089, 0.217, 0.587], ["O", 0.2141, 0.2129, 0.6331], ["O", 0.3298, 0.3669, 0.2887], ["O", 0.1482, 0.3829, 0.5952], ["O", 0.4202, 0.5875, 0.4758], ["N", 0.1144, 0.1983, 0.8131], ["O", 0.0434, 0.0607, 0.4316], ["O", 0.0919, 0.5993, 0.59], ["Mg", 0.5798, 0.1886, 0.3082], ["Mg", 0.0285, 0.7556, 0.6197], ["Si", 0.0199, 0.1729, 0.7603], ["N", 0.1024, 0.9232, 0.6666], ["O", 0.755, 0.834, 0.5945], ["O", 0.8867, 0.1094, 0.4979], ["O", 0.2808, 0.6297, 0.2883], ["N", 0.7412, 0.3409, 0.256], ["Si", 0.0487, 0.1435, 0.8744], ["N", 0.4333, 0.4018, 0.5451], ["Mg", 0.2267, 0.3656, 0.6809], ["Si", 0.3638, 0.2549, 0.3112], ["O", 0.1864, 0.5373, 0.6709], ["N", 0.5917, 0.2893, 0.784], ["N", 0.0986, 0.7407, 0.8567], ["N", 0.0686, 0.0109, 0.8922], ["Si", 0.4188, 0.9308, 0.3949], ["Si", 0.3258, 0.2687, 0.5078], ["Si", 0.1535, 0.7038, 0.5392], ["N", 0.0369, 0.3834, 0.2615], ["O", 0.2957, 0.4911, 0.8098], ["Mg", 0.3662, 0.7194, 0.6713], ["Si", 0.8545, 0.0273, 0.2945], ["N", 0.1752, 0.8563, 0.5598], ["Si", 0.2533, 0.3431, 0.8383], ["O", 0.9314, 0.912, 0.5185], ["Si", 0.4412, 0.7881, 0.5664], ["Mg", 0.8522, 0.4495, 0.4981], ["N", 0.5204, 0.3141, 0.3628], ["O", 0.867, 0.7427, 0.4367], ["O", 0.3992, 0.3415, 0.836], ["Mg", 0.2972, 0.9875, 0.754], ["O", 0.3595, 0.0822, 0.6231], ["O", 0.3632, 0.6714, 0.744], ["Si", 0.482, 0.2541, 0.8367], ["O", 0.3143, 0.7759, 0.3737], ["N", 0.3847, 0.2229, 0.4613], ["Mg", 0.4976, 0.3338, 0.724], ["O", 0.8388, 0.8033, 0.7258], ["Mg", 0.7882, 0.4494, 0.7782], ["Si", 0.7234, 0.6197, 0.4593], ["O", 0.7305, 0.9091, 0.3305], ["Si", 0.6161, 0.7153, 0.6267], ["O", 0.0511, 0.6091, 0.4945], ["Si", 0.2372, 0.0852, 0.6595], ["N", 0.861, 0.9445, 0.2406], ["Si", 0.0131, 0.9036, 0.7216], ["O", 0.9193, 0.3679, 0.6362], ["Si", 0.6817, 0.9536, 0.3814], ["N", 0.2489, 0.1749, 0.3628], ["O", 0.5916, 0.57, 0.4174], ["O", 0.0789, 0.3205, 0.731], ["O", 0.3623, 0.0357, 0.3866], ["O", 0.8808, 0.6804, 0.5689], ["O", 0.8539, 0.1042, 0.7759], ["N", 0.0894, 0.8595, 0.7692], ["O", 0.6738, 0.1339, 0.8302], ["Mg", 0.5671, 0.8506, 0.7505], ["O", 0.6898, 0.1354, 0.6165], ["O", 0.8608, 0.3688, 0.3387], ["O", 0.9062, 0.6183, 0.6687], ["O", 0.8849, 0.1147, 0.8756], ["O", 0.8337, 0.6461, 0.8031], ["O", 0.6869, 0.5261, 0.7267], ["O", 0.0005, 0.6304, 0.3913], ["O", 0.148, 0.6417, 0.2064], ["N", 0.1344, 0.4941, 0.3701], ["O", 0.5683, 0.3054, 0.8902], ["Mg", 0.5286, 0.0543, 0.6631], ["N", 0.0052, 0.1124, 0.3258], ["Si", 0.128, 0.559, 0.2587], ["O", 0.5739, 0.7782, 0.6735], ["O", 0.566, 0.0044, 0.3626], ["Mg", 0.143, 0.3193, 0.3108], ["Si", 0.8283, 0.1803, 0.4569], ["Si", 0.0152, 0.705, 0.8019], ["Si", 0.2894, 0.6284, 0.3497], ["Si", 0.7355, 0.6721, 0.7618], ["Si", 0.4924, 0.5703, 0.5286], ["O", 0.4517, 0.0596, 0.5397], ["N", 0.4049, 0.8668, 0.6152], ["Mg", 0.1926, 0.9485, 0.858], ["Si", 0.3344, 0.9581, 0.5824], ["Si", 0.8214, 0.775, 0.5495], ["N", 0.483, 0.6621, 0.5814], ["O", 0.6776, 0.1496, 0.4805], ["Si", 0.0806, 0.4711, 0.6226], ["O", 0.9948, 0.5562, 0.7754], ["N", 0.6736, 0.6546, 0.5142], ["N", 0.3915, 0.0756, 0.8252], ["O", 0.5789, 0.9165, 0.5347], ["Si", 0.6486, 0.4702, 0.3829], ["N", 0.5913, 0.6713, 0.7807], ["O", 0.411, 0.1647, 0.2786], ["O", 0.7503, 0.3651, 0.5598], ["Si", 0.0019, 0.5188, 0.3505], ["N", 0.5047, 0.0031, 0.7391], ["H", 0.9537, 0.9867, 0.2222], ["H", 0.7813, 0.9086, 0.2154], ["H", 0.1685, 0.6025, 0.1772], ["H", 0.7056, 0.3091, 0.2202], ["H", 0.6154, 0.2546, 0.8992], ["H", 0.6521, 0.8096, 0.8255], ["H", 0.0878, 0.6647, 0.8808], ["H", 0.9898, 0.9302, 0.9113]]}, "definitions": "The barrier for holes is the channel's valence edge less the insulator's, and that for electrons is the insulator's conduction edge less the channel's. By our own rule, the glass's valence edge passes over one filled level for every 20 anions, which in oxides usually puts it 0.2 to 0.7 eV under the highest, and with nitrogen can put it further. Its conduction edge passes over up to as many empty levels that are spread over fewer than ten atoms.", "run_times": ["r²SCAN and HSE06 on the channel in our DFT code, 2 runs (3 to 12 atoms): 8 to 30 s each on 16 vCPUs (AMD EPYC, Intel Xeon).", "melt, quench and vibrations of the glass with PET-MAD, 6 runs (124 atoms): 2,067 to 3,829 s each on 4 vCPUs (AMD EPYC).", "r²SCAN relaxation of the glass in our DFT code, 6 runs (124 atoms): 126 to 551 s each on 16 vCPUs (AMD EPYC, Intel Xeon).", "levels of the glass in our DFT code, once with HSE06 and twice with dielectric-dependent PBE0, 6 runs (124 atoms): 183 to 362 s each on 16 vCPUs (AMD EPYC, Intel Xeon).", "melt and quench of the film with PET-MAD, 16 runs (150 atoms): 918 to 3,457 s each on 4 vCPUs (AMD EPYC, Intel Xeon).", "relaxation of the sheet on the film with PET-MAD and D3, 16 runs (186 atoms): 494 to 1,458 s each on 4 vCPUs (AMD EPYC).", "r²SCAN+rVV10 relaxation of the stack in our DFT code, 16 runs (186 atoms): 57 to 361 s each on 16 vCPUs (AMD EPYC, Intel Xeon)."]}